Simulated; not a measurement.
{"material": "amorphous HfO₂", "defect": "In in place of Hf", "method": "These results are calculated by density functional theory, in the hybrid HSE06 unless a key names another functional. The film is modelled by 6 periodic cells, with no surface, which were chosen from 12 for a low energy and a wide gap. First the learned potential PET-MAD-S 1.6 quenched them from the melt at about 70 K/ps, with springs to keep hot anions from pairing. r²SCAN then aged each by keeping whichever of over 100 local disturbances lowered it, and r²SCAN+rVV10 relaxed it to zero stress. Plain r²SCAN then relaxed its atoms once more. Each site is a random Hf atom of a cell. The film only relaxes about the defect, and isn't melted or annealed with it, so an impurity that was there during growth may be bonded otherwise. Our plane-wave PAW DFT code relaxed each charge at fixed volume and spin, first in r²SCAN (500 eV) from distorted starts and from the neighbouring charges' structures, and then in HSE06 (450 eV) from the best of those, at Γ. Spin–orbit coupling and zero-point motion are left out. Charged cells have Kumagai and Oba's correction, and vertical levels that of Gake et al., both in our own code, with the film's dielectric constants from perturbation theory in r²SCAN, at Γ in one to three of its cells.", "known_error": "In our tests, mostly on vacancies, H and main-group guests in oxides and nitrides, a site's thermodynamic level in HSE06 moved by 0.05 eV in VASP at the same structures (root mean square), by 0.2 in a cell four times as large, and by 0.2 with 60% more starts, which moved a mean of six sites by 0.1. Most hardly moved, and a few by 1 eV or more. Those starts moved HSE06's vertical levels by 0.4 eV, and formation energies in both HSE06 and r²SCAN by 0.2, apart from two sites in Si₃N₄. Where we compared them, HSE06's gaps of such cells lay from about 1.5 eV under measured ones (SiO₂ and AlN) to about 1 over (Nb₂O₅), so whether a level near an edge is in a real film's gap isn't settled.", "check_against_measurements": "In HSE06, eleven vertical levels in amorphous oxides were 0.9 eV from measured absorption, photoemission and detrapping energies (root mean square), which misses our bar of 0.6, though an absorption also has the attraction that these leave out. The error in a change was 1.2 eV, against 2.1 for predicting none. HSE06's thermodynamic levels in two silicate glasses failed against redox potentials in melts: under 80% of pairs were in order, and changes were worse than predicting none. A melt compensates each charge and these cells don't, and the errors follow the defect's charge, by about 1 eV for each unit.", "definitions": "A level is the Fermi level at which two relaxed charges are equal in energy, whatever barrier lies between them. A vertical level keeps the atoms of its first charge, and has no attraction between electron and hole. Each method's edges are its own highest filled and lowest empty levels of the same cell with nothing added. They can be tail states, and they and the film's own traps can lie on the miscoordinated atoms that a fast quench leaves. U is the level at which a charge gains an electron less that at which it loses one. It is given only at sites where every carrier is on or beside the defect, and the spin on the In changes in both steps with no bond between anions made or broken, so its mean needn't be the difference of the mean levels. A carrier counts as spread if under about half of it lies in a sphere of 15 atoms' volume. So small a cell can't hold a shallow, hydrogen-like state. A state with no unpaired electron is spin-restricted. Each method has its own state of each charge, which is the lowest that it found, except that one with a spread carrier has to be 0.7 eV lower to count, and one with a carrier trapped elsewhere 0.5 eV. Charges that weren't tried can be lower, as the film itself can trap further carriers. A bond is any contact within 0.45 Å of the covalent radii's sum that no third atom bridges at over 80°. Formation energies have the Fermi level at the method's own valence edge, and exchange atoms with tetragonal In and hcp Hf. They leave out what the glass itself gained, where undoing the defect shows a gain. If the In held all the change, its formal valence would be the charge plus 4. An atom's spin or share is that in its Voronoi cell.", "charges_tried": ["0", "−1", "−2", "−3"], "site": "6 of 6", "place_angstrom": [7.8, 1.91, 4.42], "bonds_of_the_Hf_that_was_there_in_r2scan": "O at 2.07, O at 2.11, O at 2.15, O at 2.15, O at 2.17, O at 2.25, O at 2.29 Å", "the_host_cells_atoms_by_number_of_bonds_in_r2scan": {"Hf": {"5": 1, "6": 12, "7": 19, "8": 4}, "O": {"2": 3, "3": 42, "4": 25, "5": 2}}, "structure_before_relaxing_made_from_the_r2scan_host": {"lattice_angstrom": [[11.318, 0.218, -0.187], [0.216, 10.967, -0.018], [-0.187, -0.018, 10.689]], "positions_angstrom": {"Hf1": [10.1, 7.27, 6.88], "Hf2": [10.08, 7.34, -0.16], "Hf3": [4.22, 4.71, 1.27], "Hf4": [3.18, 8.56, 7.41], "Hf5": [4.3, 5.72, 5.97], "Hf6": [0.74, 1.91, 9.26], "Hf7": [3.31, 7.65, 10.53], "Hf8": [9.92, 6.94, 3.65], "Hf9": [4.31, 1.42, 3.61], "Hf10": [8.03, 4.73, 6.18], "Hf11": [7.99, 10.23, 10.1], "Hf12": [1.18, 5.61, 9.34], "Hf13": [5.63, 3.45, 8.88], "Hf14": [8.94, 9.8, 5.06], "Hf15": [10.22, 3.78, 3.94], "Hf16": [-0.33, 9.79, 8.67], "Hf17": [8.78, 4.35, 9.51], "Hf18": [6.71, 10.39, 2.45], "Hf19": [6.57, 7.14, 8.35], "Hf20": [2.04, 3.28, 3.38], "Hf21": [1.45, 6.5, 2.17], "Hf22": [1.15, 5.49, 5.66], "Hf23": [7.9, 4.55, 2.11], "Hf24": [3.75, 8.6, 3.21], "Hf25": [6.62, 7.55, 4.53], "Hf26": [10.22, 2.08, 1.03], "Hf27": [1.9, 0.21, 1.03], "Hf28": [3.78, 1.9, 6.77], "Hf29": [4.54, -0.04, 9.56], "Hf30": [0.54, 1.5, 5.99], "Hf31": [6.94, 7.34, 1.05], "Hf32": [6.18, 10.42, 6.59], "Hf33": [1.08, 9.06, 5.13], "Hf34": [10.05, 9.96, 1.89], "Hf35": [8.76, 1.84, 7.6], "O36": [9.69, 5.17, 2.56], "O37": [3.11, 9.21, 5.15], "O38": [9.78, 5.43, 5.28], "O39": [1.72, 8.12, 3.36], "O40": [7.88, 0.41, 6.14], "O41": [3.01, 9.28, 1.21], "O42": [3.91, 9.16, 9.28], "O43": [-0.02, 0.03, 1.91], "O44": [1.46, 3.71, 9.03], "O45": [4.67, 6.93, 7.61], "O46": [5.22, 1.12, 5.49], "O47": [6.82, 5.11, 8.75], "O48": [8.09, 9.11, 1.48], "O49": [5.84, 8.35, 2.53], "O50": [0.67, 3.43, 5.29], "O51": [7.43, 2.56, 8.99], "O52": [6.85, 9.63, 4.55], "O53": [2.89, 4.73, 4.82], "O54": [10.83, 1.2, 7.48], "O55": [6.56, 8.44, 6.69], "O56": [8.64, 3.49, 0.59], "O57": [6.64, 10.46, 8.54], "O58": [4.18, 3.32, 2.84], "O59": [8.41, 6.46, 7.53], "O60": [6.31, 1.42, 3.07], "O61": [10.65, 7.96, 8.67], "O62": [4.65, 7.15, 4.48], "O63": [10.56, 7.67, 1.81], "O64": [8.84, 0.55, 0.82], "O65": [4.28, 10.51, 7.26], "O66": [7.81, 4.04, 4.18], "O67": [8.43, 6.07, 0.42], "O68": [6.09, 5.48, 1.71], "O69": [6.28, 10.68, 0.41], "O70": [13.85, 1.58, 2.38], "O71": [8.97, 2.56, 2.78], "O72": [8.68, 7.77, 5.19], "O73": [9.27, 3.87, 7.57], "O74": [4.69, 10.48, 3.01], "O75": [0.48, 5.53, 3.71], "O76": [0.31, 5.68, 7.47], "O77": [3.1, 5.57, 10.33], "O78": [8.67, 10.98, 3.39], "O79": [-0.68, 5.29, -0.74], "O80": [1.95, 1.55, 7.47], "O81": [4.43, 3.86, 7.11], "O82": [10.03, 2.55, 9.59], "O83": [2.17, 4.61, 1.87], "O84": [4.95, 3.51, 10.67], "O85": [4.87, 1.65, 8.45], "O86": [10.4, 9.15, 3.78], "O87": [9.76, 2.22, 5.3], "O88": [2.78, 1.97, 4.98], "O89": [3.51, 6.84, 1.9], "O90": [2.57, 6.8, 6.28], "O91": [0.65, 10.94, 4.84], "O92": [10.21, 9.42, -0.15], "O93": [1.0, 6.91, 0.3], "O94": [5.38, 7.29, 10.3], "O95": [8.98, 0.03, 8.69], "O96": [7.32, 2.83, 6.29], "O97": [11.37, 7.46, 5.24], "O98": [12.01, 2.19, 11.05], "O99": [2.2, 7.41, 8.86], "O100": [10.13, 9.39, 6.61], "O101": [0.15, 2.76, 2.81], "O102": [7.8, 8.15, 9.74], "O103": [3.03, 0.9, 10.38], "O104": [7.86, 6.76, 3.06], "O105": [1.33, 9.34, 7.2], "O106": [0.72, -0.22, 9.83], "O107": [6.39, 5.84, 5.77], "In108": [7.8, 1.91, 4.42]}}, "gap_in_hse06_ev": 5.61, "gap_in_r2scan_ev": 4.49, "levels": [{"charges": "0/−1", "above_valence_edge_in_hse06_ev": 0.84, "below_conduction_edge_in_hse06_ev": 4.77, "above_valence_edge_in_r2scan_ev": 0.17, "notes_on_hse06": ["Here the spin changes on the atoms beside the In, and hardly on the In itself."]}, {"charges": "−1/−2", "above_valence_edge_in_hse06_ev": 4.92, "below_conduction_edge_in_hse06_ev": 0.69, "above_valence_edge_in_r2scan_ev": 4.12}, {"charges": "−2/−3", "above_valence_edge_in_hse06_ev": 4.31, "below_conduction_edge_in_hse06_ev": 1.3, "above_valence_edge_in_r2scan_ev": 3.55}, {"charges": "−1/−3", "above_valence_edge_in_hse06_ev": 4.61, "below_conduction_edge_in_hse06_ev": 1.0, "above_valence_edge_in_r2scan_ev": 3.83}], "vertical_levels": [{"from_charge": "0", "to_charge": "−1", "above_valence_edge_in_hse06_ev": 2.96, "below_conduction_edge_in_hse06_ev": 2.65}, {"from_charge": "−2", "to_charge": "−1", "above_valence_edge_in_hse06_ev": 3.54, "below_conduction_edge_in_hse06_ev": 2.07}, {"from_charge": "−2", "to_charge": "−3", "above_valence_edge_in_hse06_ev": 5.51, "below_conduction_edge_in_hse06_ev": 0.1}, {"from_charge": "−3", "to_charge": "−2", "above_valence_edge_in_hse06_ev": 2.82, "below_conduction_edge_in_hse06_ev": 2.79}], "u_by_charge_in_hse06_ev": {"−2": -0.61}, "states_in_hse06": [{"charge": "0", "unpaired_electrons": 1, "carriers": "on or beside the defect", "lowest_of_the_charges_tried_at_fermi_levels": "below 0.84 eV", "formation_energy_in_r2scan_ev": 7.73, "bonds_of_the_added_In": "O at 2.10, O at 2.13, O at 2.17, O at 2.21, O at 2.29, O at 2.37 Å", "atoms_with_most_spin": [{"atom": "O71", "spin": 0.56, "from_the_added_atom_angstrom": 2.2, "bonds": "Hf at 2.11, In at 2.17, Hf at 2.20, Hf at 2.83 Å"}, {"atom": "O66", "spin": 0.42, "from_the_added_atom_angstrom": 2.3, "bonds": "Hf at 2.15, Hf at 2.23, In at 2.29, Hf at 2.43 Å"}], "other_minima": [{"uncorrected_energy_over_this_in_hse06_ev": -0.35, "unpaired_electrons": 1, "carriers": "some trapped elsewhere in the film"}, {"uncorrected_energy_over_this_in_hse06_ev": -0.06, "unpaired_electrons": 1, "carriers": "some trapped elsewhere in the film"}, {"uncorrected_energy_over_this_in_hse06_ev": 0.18, "unpaired_electrons": 1, "carriers": "some trapped elsewhere in the film"}], "unpaired_electrons_tried_in_either_method": [1], "starts": {"HSE06": 4, "r²SCAN": 9}, "largest_force_ev_per_angstrom": 0.028, "relaxed_positions_of_atoms_that_moved_over_0.15_angstrom": {"Hf10": [8.05, 4.8, 6.39], "Hf15": [10.12, 3.75, 4.1], "Hf17": [8.82, 4.29, 9.65], "O47": [6.92, 5.1, 8.62], "O51": [7.53, 2.57, 9.14], "O56": [8.84, 3.47, 0.78], "O66": [7.73, 4.16, 4.28], "O71": [8.59, 2.71, 3.09], "O78": [8.65, 10.85, 3.27], "O87": [9.77, 2.31, 5.55], "O96": [7.24, 2.94, 6.58], "O101": [-0.03, 2.69, 2.89], "In108": [7.35, 1.94, 4.7]}}, {"charge": "−1", "unpaired_electrons": 0, "lowest_of_the_charges_tried_at_fermi_levels": "above 0.84 eV and below 4.61 eV", "formation_energy_in_r2scan_ev": 7.9, "correction_included_in_hse06_ev": 0.21, "bonds_of_the_added_In": "O at 2.09, O at 2.19, O at 2.19, O at 2.24, O at 2.29, O at 2.34, O at 2.42 Å", "unpaired_electrons_tried_in_either_method": [0], "starts": {"HSE06": 1, "r²SCAN": 8}, "largest_force_ev_per_angstrom": 0.015, "relaxed_positions_of_atoms_that_moved_over_0.15_angstrom": {"O78": [8.65, 10.86, 3.29]}}, {"charge": "−2", "unpaired_electrons": 1, "carriers": "on or beside the defect", "formation_energy_in_r2scan_ev": 12.01, "correction_included_in_hse06_ev": 0.58, "bonds_of_the_added_In": "O at 2.25, O at 2.26, O at 2.26, O at 2.43 Å", "atoms_with_most_spin": [{"atom": "In108", "spin": 0.45}], "unpaired_electrons_tried_in_either_method": [1], "starts": {"HSE06": 1, "r²SCAN": 13}, "largest_force_ev_per_angstrom": 0.037, "relaxed_positions_of_atoms_that_moved_over_0.15_angstrom": {"Hf13": [5.75, 3.41, 8.74], "O40": [7.86, 0.32, 6.32], "O60": [6.14, 1.33, 2.73], "O66": [7.9, 4.21, 4.25], "O78": [8.61, 10.78, 3.22], "O84": [4.94, 3.59, 10.49], "O87": [9.79, 2.31, 5.49], "O96": [7.19, 2.97, 6.59], "In108": [7.52, 1.99, 4.4]}}, {"charge": "−3", "unpaired_electrons": 0, "carriers": "on or beside the defect", "lowest_of_the_charges_tried_at_fermi_levels": "above 4.61 eV", "formation_energy_in_r2scan_ev": 15.56, "correction_included_in_hse06_ev": 1.14, "bonds_of_the_added_In": "O at 2.26, O at 2.37, O at 2.45, Hf at 3.03 Å", "other_minima": [{"uncorrected_energy_over_this_in_hse06_ev": 0.14, "unpaired_electrons": 0}], "unpaired_electrons_tried_in_either_method": [0, 2], "starts": {"HSE06": 2, "r²SCAN": 19}, "largest_force_ev_per_angstrom": 0.023, "relaxed_positions_of_atoms_that_moved_over_0.15_angstrom": {"Hf10": [8.1, 4.79, 6.3], "Hf13": [5.78, 3.4, 8.69], "Hf14": [8.9, 9.95, 5.0], "O38": [9.95, 5.53, 5.35], "O40": [7.82, 0.37, 6.27], "O46": [5.05, 0.91, 5.46], "O48": [8.09, 9.03, 1.34], "O51": [7.53, 2.51, 9.08], "O60": [5.92, 1.2, 2.25], "O66": [8.01, 4.34, 4.31], "O69": [6.24, 10.41, 0.29], "O74": [4.65, 10.35, 3.18], "O78": [8.57, 10.79, 3.18], "O82": [10.11, 2.6, 9.71], "O84": [4.94, 3.64, 10.43], "O87": [9.79, 2.31, 5.52], "O96": [7.17, 3.05, 6.64], "In108": [7.17, 2.24, 4.41]}}]}